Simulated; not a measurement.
{"material": "amorphous Hf₄₄La₂₉Zr₂₇ oxide", "family": "amorphous high-κ oxides", "design": {"base": "Hf", "second": "Zr", "second_percent": 27, "third": "La", "third_percent": 29, "fourth": null, "fourth_percent": 0, "nitrogen": 0}, "nominal_atomic_percent": {"Hf": 15.41, "La": 10.16, "O": 64.97, "Zr": 9.46}, "method": "One cell of this glass, which learned potentials quenched from the melt and DFT then relaxed. One cell's values scatter about the glass's. Springs kept the hot anions from pairing. So fast a quench leaves more disorder than a real glass has, and the composition may really crystallise or unmix. VASP then calculated the cells in r²SCAN+rVV10 at one k-point, without spin. A cell counts as relaxed if no force is over 0.15 eV/Å. A learned potential proposes how the ions follow a strain or a field, and directions in which it slides are pinned. That can leave one cell's modulus a fifth too high. The moduli are Voigt's averages, an upper bound. Neighbours are counted within 1.32 times the cation's usual distance to its three nearest anions, and their means are over the cations. The mean bond length averages each kind of bond's median. The formation energy is from the elements' crystals and molecules, whose runs had their own cutoff and k-meshes, with no correction. The electrons' responses are plain r²SCAN's. The spectrum is of independent electrons on a finer mesh, with the empty bands raised by HSE06's shift. Tauc's line is fitted where α is 30,000 to 200,000 per cm, and no gap is given where it ends well below the cells' lowest transitions. The index is at 633 nm, from ε∞ in a finite field, with that spectrum's dispersion.", "check_against_measurements": {"summary": "Against measurements on dense films and bulk glasses of oxides and oxynitrides, this method's mean error, and its root-mean-square error in a change, were: density 1% low and 5% (45 cases); Young's modulus 18% low and 21% (29 cases); index 1% high and 3% (34 cases); dielectric constant κ 3% low and 37% (76 cases); Tauc gap 13% low and 23% (31 cases, and 1 with no value). Over amorphous materials of all sorts, they were 1% high and 2% for 50 bond lengths, and 1% high and 13% for 53 coordination numbers. No formation energy or thermal conductivity was compared.", "properties": {"density": {"bar": "met", "least_change_taken_as_resolved": "12%"}, "Young's modulus": {"bar": "missed, with an error in a change of 21% (23% among films), against a bar of 11% and 64% for predicting no change", "least_change_taken_as_resolved": "26%"}, "refractive index": {"bar": "missed, with an error in a change of 4.1% among films, against a bar of 3.5% and 19% for predicting no change", "least_change_taken_as_resolved": "7%"}, "dielectric constant κ": {"bar": "missed, with an error in a change of 37% (45% among films), against a bar of 15% and 90% for predicting no change", "least_change_taken_as_resolved": "57%"}, "Tauc gap": {"bar": "missed, with an error in a change of 23%, against a bar of 9% and 39% for predicting no change", "least_change_taken_as_resolved": "26%"}, "mean bond length": {"bar": "missed, with an error in a change of 2.7% among films, against a bar of 2% and 22% for predicting no change", "least_change_taken_as_resolved": "4%"}, "mean coordination number": {"bar": "missed, with an error in a change of 13% (15% among films), against a bar of 10% and 69% for predicting no change", "least_change_taken_as_resolved": "17%"}}}, "atoms_in_the_cell": {"Hf": 15, "La": 10, "O": 65, "Zr": 10}, "density_g_per_cm3": 7.327, "youngs_modulus_gpa": 133.991, "mean_coordination": 6.6, "mean_bond_length_angstrom": 2.231, "formation_energy_ev_per_atom": -3.749, "static_dielectric_constant": 20.222, "refractive_index": 2.095, "tauc_gap_ev": 5.296, "bulk_modulus_gpa": 131.57, "shear_modulus_gpa": 50.362, "electronic_dielectric_constant": 4.256, "hse06_gap_between_levels_at_gamma_ev": 4.983, "failures": [], "structure_from_the_learned_potential": {"cubic_cell_side_angstrom": 11.116, "positions_angstrom": {"Hf": [[4.776, 5.299, 4.117], [9.539, 5.046, 10.08], [3.622, 5.936, 10.461], [1.646, 2.307, 6.994], [7.526, 3.652, 4.467], [1.494, 3.352, 11.094], [9.881, 0.676, 5.625], [1.77, 5.625, 5.208], [4.44, 1.99, 0.227], [2.021, 10.601, 4.872], [5.232, 8.602, 4.285], [7.533, 4.021, 1.39], [6.719, 6.585, 9.628], [3.854, 0.474, 8.343], [7.394, 6.887, 6.31]], "La": [[9.031, 9.455, 10.805], [10.243, 8.569, 7.427], [7.459, 7.229, 2.107], [10.266, 8.866, 3.655], [5.236, 3.994, 7.839], [1.758, 10.932, 1.1], [7.159, 0.144, 2.783], [5.137, 9.577, 11.038], [3.837, 7.751, 7.566], [7.398, 1.637, 9.773]], "O": [[6.059, 9.027, 2.509], [8.709, 9.128, 2.039], [8.587, 10.692, 6.706], [5.635, 10.57, 4.521], [6.446, 6.867, 4.476], [0.648, 3.697, 1.84], [4.342, 6.986, 2.975], [1.144, 6.818, 6.776], [7.067, 8.082, 11.011], [0.565, 5.102, 10.506], [9.496, 3.756, 0.685], [8.775, 5.05, 3.184], [0.143, 10.093, 5.695], [0.361, 1.606, 11.101], [8.869, 0.64, 0.601], [9.102, 7.82, 5.572], [3.662, 2.2, 6.858], [6.248, 4.591, 2.828], [1.336, 3.162, 9.013], [2.71, 2.104, 1.448], [5.892, 6.34, 7.673], [6.295, 1.973, 4.276], [8.287, 2.53, 2.644], [2.345, 6.604, 0.958], [0.4, 1.207, 2.67], [10.384, 4.99, 8.097], [1.027, 1.47, 5.216], [10.201, 10.583, 9.011], [7.285, 2.781, 7.773], [8.901, 2.512, 5.436], [7.99, 5.161, 8.817], [3.078, 4.224, 3.91], [1.683, 4.26, 6.678], [3.328, 5.351, 8.543], [3.249, 8.882, 4.479], [1.289, 9.601, 3.118], [3.161, 1.002, 3.972], [3.262, 9.184, 1.292], [9.309, 0.014, 3.879], [5.482, 5.171, 10.227], [1.893, 7.169, 9.443], [3.229, 10.752, 6.418], [5.576, 0.539, 1.018], [7.896, 8.101, 8.031], [5.912, 8.591, 6.283], [0.306, 9.233, 0.287], [3.432, 0.361, 10.469], [4.685, 9.786, 8.58], [3.373, 3.921, 10.983], [1.718, 0.734, 8.332], [3.665, 6.271, 5.56], [4.949, 2.0, 9.345], [8.188, 4.998, 5.996], [5.708, 0.565, 7.119], [9.481, 2.821, 9.373], [10.455, 6.802, 1.568], [5.758, 4.204, 5.467], [6.347, 2.902, 0.362], [7.163, 10.484, 9.487], [4.707, 7.518, 9.861], [7.909, 5.668, 0.225], [0.503, 4.178, 4.311], [10.617, 1.991, 7.23], [10.036, 7.132, 9.871], [0.951, 6.743, 3.676]], "Zr": [[1.759, 2.602, 3.403], [1.217, 5.396, 8.371], [6.82, 10.017, 7.542], [9.983, 1.917, 1.591], [2.584, 7.906, 2.621], [10.955, 1.259, 9.141], [10.718, 5.216, 2.753], [0.604, 7.319, 11.065], [4.854, 1.092, 5.31], [9.018, 3.589, 7.326]]}}, "structure_relaxed_by_dft": {"cubic_cell_side_angstrom": 11.09, "positions_angstrom": {"Hf": [[4.761, 5.278, 4.102], [9.523, 5.02, 10.061], [3.628, 5.916, 10.447], [1.626, 2.316, 6.988], [7.517, 3.636, 4.446], [1.494, 3.348, 11.072], [9.863, 0.684, 5.614], [1.76, 5.617, 5.187], [4.439, 1.983, 0.223], [2.014, 10.573, 4.874], [5.21, 8.577, 4.277], [7.517, 4.013, 1.383], [6.714, 6.574, 9.596], [3.837, 0.47, 8.324], [7.371, 6.87, 6.288]], "La": [[9.001, 9.417, 10.788], [10.221, 8.536, 7.414], [7.424, 7.199, 2.111], [10.245, 8.856, 3.643], [5.225, 3.978, 7.817], [1.769, 10.908, 1.104], [7.137, 0.117, 2.774], [5.128, 9.55, 11.007], [3.811, 7.727, 7.548], [7.381, 1.619, 9.736]], "O": [[6.023, 9.009, 2.499], [8.664, 9.114, 2.052], [8.552, 10.671, 6.677], [5.624, 10.536, 4.538], [6.422, 6.838, 4.455], [0.682, 3.694, 1.842], [4.333, 6.967, 2.961], [1.162, 6.83, 6.757], [7.048, 8.052, 10.997], [0.559, 5.095, 10.478], [9.508, 3.77, 0.729], [8.725, 5.048, 3.161], [0.14, 10.073, 5.695], [0.366, 1.605, 11.084], [8.852, 0.634, 0.585], [9.077, 7.799, 5.55], [3.636, 2.184, 6.839], [6.212, 4.585, 2.794], [1.323, 3.16, 8.992], [2.729, 2.101, 1.46], [5.873, 6.317, 7.645], [6.286, 1.96, 4.253], [8.264, 2.527, 2.643], [2.326, 6.562, 0.962], [0.411, 1.199, 2.667], [10.365, 5.007, 8.062], [1.014, 1.471, 5.216], [10.176, 10.543, 8.983], [7.277, 2.773, 7.743], [8.892, 2.514, 5.419], [7.98, 5.15, 8.765], [3.054, 4.217, 3.899], [1.696, 4.262, 6.661], [3.324, 5.331, 8.541], [3.233, 8.855, 4.479], [1.297, 9.59, 3.122], [3.151, 0.99, 3.979], [3.241, 9.136, 1.265], [9.303, 0.049, 3.852], [5.486, 5.151, 10.218], [1.899, 7.167, 9.417], [3.208, 10.691, 6.433], [5.586, 0.53, 0.996], [7.867, 8.074, 8.026], [5.907, 8.557, 6.261], [0.301, 9.226, 0.316], [3.42, 0.373, 10.446], [4.678, 9.76, 8.566], [3.377, 3.906, 10.954], [1.701, 0.738, 8.327], [3.662, 6.262, 5.543], [4.945, 1.995, 9.315], [8.163, 4.992, 5.961], [5.687, 0.568, 7.113], [9.469, 2.86, 9.375], [10.411, 6.799, 1.56], [5.736, 4.174, 5.444], [6.347, 2.887, 0.35], [7.148, 10.448, 9.468], [4.71, 7.489, 9.83], [7.9, 5.644, 0.197], [0.47, 4.185, 4.306], [10.578, 1.985, 7.227], [10.029, 7.139, 9.831], [0.952, 6.733, 3.648]], "Zr": [[1.763, 2.597, 3.396], [1.217, 5.397, 8.346], [6.798, 9.987, 7.519], [9.954, 1.897, 1.609], [2.567, 7.875, 2.619], [10.924, 1.249, 9.133], [10.677, 5.191, 2.722], [0.609, 7.316, 11.035], [4.847, 1.099, 5.299], [8.997, 3.61, 7.304]]}}, "run_times": ["melt and quench on the learned potential PET-MAD-S 1.6 (with VASP's single points, to correct its pressure), 6 runs (97 to 100 atoms): 8,115 to 10,746 s each on 4 vCPUs (AMD EPYC).", "r²SCAN+rVV10 relaxation in VASP, 6 runs (97 to 100 atoms): 599 to 1,618 s each on 16 vCPUs (AMD EPYC, Intel Xeon).", "r²SCAN response to a field in VASP, 4 runs (97 to 100 atoms): 1,541 to 3,528 s each on 16 vCPUs (AMD EPYC, Intel Xeon).", "r²SCAN+rVV10 force constants in VASP, 4 runs (97 to 100 atoms): 793 to 1,301 s each on 16 vCPUs (AMD EPYC, Intel Xeon).", "r²SCAN+rVV10 elastic constants in VASP, 5 runs (97 to 100 atoms): 1,467 to 2,037 s each on 16 vCPUs (AMD EPYC, Intel Xeon).", "HSE06 levels in VASP, 4 runs (97 to 100 atoms): 359 to 1,013 s each on 16 vCPUs (AMD EPYC).", "r²SCAN optical spectrum in VASP, 4 runs (97 to 100 atoms): 719 to 1,561 s each on 16 vCPUs (AMD EPYC).", "r²SCAN+rVV10 elastic constants in VASP, with no result: 3,782 s on 16 vCPUs (AMD EPYC)."]}